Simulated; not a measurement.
{"material": "amorphous AlTaO₄ on GaAs", "family": "amorphous insulators on silicon, germanium and other cubic channels", "design": {"channel": "GaAs", "host": "Al", "guest": "Ta", "share": 0.5, "nitrogen": 0}, "what": "one periodic stack of amorphous AlTaO₄ and GaAs(001), with two interfaces", "formula": "Al23Ga48Ta23As40O104", "method": "A stack is periodic, with two abrupt interfaces on GaAs(001), and has no native oxide, interlayer, hydrogen or fixed charge. Both of the channel's faces end in Ga. The insulator has just enough extra anions to take the electrons of the faces' cut bonds. The insulator was melted and quenched between the faces by the learned potential PET-MAD, with every mass set to 25 u, under restraints that keep the channel whole, its back bonds free of anions, the anions apart and the film unpolarised. Then r²SCAN relaxed it for up to about eight steps at one k-point, with the channel's inner planes held, and lined up the two sides by the potentials at their atoms. The insulator's edges are medians over 6 cells of the glass alone, which PET-MAD quenched and r²SCAN relaxed. They are from PBE0 with 1/ε∞ of exact exchange, in one snapshot of PET-MAD's zero-point and 300 K vibrations. The channel's edges are HSE06's at r²SCAN's lattice, with the valence edge raised as spin–orbit coupling raises r²SCAN's. The code is our DFT code, but for the channel's lattice and spin–orbit shift and the glass's ε∞, which are VASP's.", "check_against_measurements": {"summary": "This method failed its check, against internal photoemission from one group on 12 channels and photoemission from seven groups on silicon. Between channels, a change in the insulator's conduction edge over the channel's valence edge was 0.68 eV off (root mean square), where 0.5 was allowed and predicting no change gives 0.70. A change of insulator was 0.69 eV off for electrons, against 0.64, and 0.87 for holes, against 0.92. Without silica, both were about twice as far off as predicting no change. Against internal photoemission, the conduction edges of insulators other than silica lay 0.5 eV too low on silicon, on average, and 0.5 eV too high on germanium. Barriers for holes were 0.7 eV too high on average, and Al₂O₃'s and HfO₂'s on silicon 0.9 to 2.3 eV too high. Nine of the alloy channels weren't compared, SiGe among them. The channel's gap, which the barrier for electrons subtracts, is unchecked, as are the density, the permittivity and the bonds.", "properties": {}}, "caveats": ["The potential feels no long-range field, and it sets where the ions near the interface end up, and so the interface's dipole. Melting eight pairs again in r²SCAN moved their mean barriers by up to 0.7 eV, and the standard errors leave that out.", "A stack has a gap if r²SCAN gives it over 0.3 eV at its one k-point. The others are averaged in, and the mean is unsound if they are the majority.", "By our own rule, a cell is partly crystallised if its cations' strongest Bragg peak is over half a perfect crystal's. Glassy ones have 0.15 to 0.4 of it, and some lie between.", "The hybrid's gaps of these glasses can miss those of real films by about 2 eV either way. Silica's is 9.9 eV against a measured 8.9 (Afanas'ev and Stesmans, 2000)."], "against_photoemission": "This very pair wasn't compared. In the check's Al₂O₃ on GaAs, the insulator's conduction edge over the channel's valence edge is 0.12 eV below one group's measured value, and the barrier for holes is 1.19 eV above what follows from that group's gap of the insulator. In the check's AlLaO₃ on GaAs, the insulator's conduction edge over the channel's valence edge is 0.48 eV above one group's measured value, and the barrier for holes is 0.13 eV below what follows from that group's gap of the insulator. This design may miss by another amount.", "this_stack": {"electron_barrier_ev": 2.2, "hole_barrier_ev": 2.929, "r2scan_gap_at_one_k_point_ev": 1.5}, "mean_of_all_stacks": {"electron_barrier_ev": 1.61, "hole_barrier_ev": 3.52, "percent_with_a_gap": 100.0}, "partly_crystallised": false, "strongest_bragg_peak_of_the_cations": 0.19, "mean_atom_of_the_channel_faces": {"bonds_to_insulator_anions": 2.125, "bonds_to_insulator_cations": 0.25, "bonds_along_the_face": 0.0, "share_with_under_four_bonds": 0.0}, "largest_force_left_ev_angstrom": 0.106, "quench_ps": 13.8, "structure_from_learned_potential": {"lattice_angstrom": [[11.336, 0.0, 0.0], [0.0, 11.336, 0.0], [0.0, 0.0, 31.944]], "sites_fractional": [["Ga", 0.0138, 0.0481, 0.4595], ["Ga", 0.2482, 0.2343, 0.4308], ["Ga", 0.002, 0.4866, 0.4421], ["Ga", 0.2856, 0.8156, 0.4548], ["Ga", 0.5059, 0.0168, 0.4366], ["Ga", 0.7182, 0.2333, 0.4439], ["Ga", 0.5296, 0.5231, 0.4386], ["Ga", 0.7429, 0.7266, 0.4434], ["As", 0.1336, 0.3822, 0.396], ["As", 0.3726, 0.1131, 0.389], ["As", 0.1227, 0.8908, 0.4074], ["As", 0.3745, 0.6435, 0.4074], ["As", 0.6252, 0.3752, 0.3952], ["As", 0.8734, 0.1263, 0.4054], ["As", 0.6335, 0.8741, 0.4016], ["As", 0.8742, 0.6135, 0.398], ["Ga", 0.999, 0.2518, 0.3561], ["Ga", 0.239, 0.9877, 0.3528], ["Ga", 0.0042, 0.7518, 0.3586], ["Ga", 0.2586, 0.5124, 0.3556], ["Ga", 0.4986, 0.2512, 0.3523], ["Ga", 0.7548, 0.9998, 0.3563], ["Ga", 0.501, 0.7531, 0.3569], ["Ga", 0.7505, 0.4987, 0.3523], ["As", 0.125, 0.125, 0.3105], ["As", 0.375, 0.375, 0.3105], ["As", 0.125, 0.625, 0.3105], ["As", 0.375, 0.875, 0.3105], ["As", 0.625, 0.125, 0.3105], ["As", 0.875, 0.375, 0.3105], ["As", 0.625, 0.625, 0.3105], ["As", 0.875, 0.875, 0.3105], ["Ga", 0.0, 0.0, 0.2662], ["Ga", 0.25, 0.25, 0.2662], ["Ga", 0.0, 0.5, 0.2662], ["Ga", 0.25, 0.75, 0.2662], ["Ga", 0.5, 0.0, 0.2662], ["Ga", 0.75, 0.25, 0.2662], ["Ga", 0.5, 0.5, 0.2662], ["Ga", 0.75, 0.75, 0.2662], ["As", 0.125, 0.375, 0.2218], ["As", 0.375, 0.125, 0.2218], ["As", 0.125, 0.875, 0.2218], ["As", 0.375, 0.625, 0.2218], ["As", 0.625, 0.375, 0.2218], ["As", 0.875, 0.125, 0.2218], ["As", 0.625, 0.875, 0.2218], ["As", 0.875, 0.625, 0.2218], ["Ga", 0.0, 0.25, 0.1774], ["Ga", 0.25, 0.0, 0.1774], ["Ga", 0.0, 0.75, 0.1774], ["Ga", 0.25, 0.5, 0.1774], ["Ga", 0.5, 0.25, 0.1774], ["Ga", 0.75, 0.0, 0.1774], ["Ga", 0.5, 0.75, 0.1774], ["Ga", 0.75, 0.5, 0.1774], ["As", 0.125, 0.125, 0.1331], ["As", 0.375, 0.375, 0.1331], ["As", 0.125, 0.625, 0.1331], ["As", 0.375, 0.875, 0.1331], ["As", 0.625, 0.125, 0.1331], ["As", 0.875, 0.375, 0.1331], ["As", 0.625, 0.625, 0.1331], ["As", 0.875, 0.875, 0.1331], ["Ga", 0.9922, 0.9997, 0.0841], ["Ga", 0.2441, 0.2565, 0.0923], ["Ga", 0.9917, 0.5076, 0.0867], ["Ga", 0.2494, 0.745, 0.0882], ["Ga", 0.5029, 0.9968, 0.0913], ["Ga", 0.7567, 0.2481, 0.0868], ["Ga", 0.4969, 0.5, 0.0902], ["Ga", 0.7555, 0.7504, 0.0871], ["As", 0.1239, 0.3693, 0.0442], ["As", 0.382, 0.1371, 0.055], ["As", 0.1289, 0.8698, 0.043], ["As", 0.3667, 0.6089, 0.0429], ["As", 0.6331, 0.3863, 0.0483], ["As", 0.8677, 0.1298, 0.0323], ["As", 0.6232, 0.8833, 0.0431], ["As", 0.8899, 0.6464, 0.0409], ["Ga", 0.0324, 0.2396, 0.9919], ["Ga", 0.2539, 0.025, 0.0124], ["Ga", 0.0657, 0.7622, 0.9776], ["Ga", 0.279, 0.4414, 0.9979], ["Ga", 0.5106, 0.253, 0.0106], ["Ga", 0.6997, 0.0284, 0.9894], ["Ga", 0.5062, 0.7346, 0.0079], ["Ga", 0.7354, 0.5401, 0.0068], ["O", 0.7743, 0.3155, 0.8698], ["Al", 0.1539, 0.3204, 0.788], ["O", 0.3197, 0.8541, 0.6849], ["Ta", 0.4127, 0.3916, 0.9161], ["O", 0.6778, 0.6223, 0.7123], ["Ta", 0.9643, 0.0172, 0.6429], ["O", 0.539, 0.3438, 0.598], ["O", 0.3518, 0.9991, 0.9659], ["O", 0.7466, 0.0641, 0.56], ["O", 0.0493, 0.7437, 0.5552], ["O", 0.5818, 0.1452, 0.4624], ["O", 0.1617, 0.735, 0.8116], ["O", 0.1407, 0.265, 0.5443], ["Al", 0.1015, 0.0586, 0.7428], ["O", 0.9484, 0.5822, 0.6958], ["Al", 0.6511, 0.4475, 0.6109], ["O", 0.2487, 0.0221, 0.5519], ["Ta", 0.5347, 0.7568, 0.5926], ["O", 0.6, 0.5939, 0.8169], ["Al", 0.4469, 0.9448, 0.6815], ["O", 0.0452, 0.3688, 0.8253], ["Ta", 0.1268, 0.8935, 0.5464], ["Al", 0.9044, 0.1856, 0.7598], ["Al", 0.5686, 0.5622, 0.6791], ["Ta", 0.4945, 0.2766, 0.4976], ["O", 0.482, 0.9657, 0.9063], ["O", 0.6799, 0.5688, 0.9049], ["Ta", 0.3626, 0.1926, 0.723], ["Al", 0.3481, 0.8679, 0.9316], ["Al", 0.5571, 0.6595, 0.9279], ["Al", 0.0614, 0.5348, 0.6609], ["O", 0.3833, 0.6193, 0.8278], ["O", 0.5482, 0.1078, 0.608], ["O", 0.129, 0.1752, 0.4657], ["O", 0.3868, 0.1926, 0.9023], ["O", 0.8811, 0.3105, 0.5559], ["O", 0.5535, 0.8657, 0.8183], ["Al", 0.7289, 0.319, 0.6853], ["O", 0.0396, 0.9306, 0.5011], ["O", 0.1721, 0.866, 0.9494], ["O", 0.602, 0.4131, 0.6697], ["Al", 0.808, 0.4055, 0.5215], ["Ta", 0.288, 0.1991, 0.557], ["O", 0.4022, 0.3379, 0.9792], ["O", 0.859, 0.5216, 0.7934], ["O", 0.5603, 0.7566, 0.8844], ["O", 0.6934, 0.1101, 0.785], ["O", 0.2555, 0.0789, 0.7416], ["O", 0.2432, 0.6611, 0.7298], ["O", 0.6887, 0.829, 0.5867], ["Al", 0.5092, 0.713, 0.8342], ["O", 0.2594, 0.8272, 0.5146], ["O", 0.0619, 0.6181, 0.4722], ["O", 0.8027, 0.1932, 0.7172], ["O", 0.3879, 0.3193, 0.6823], ["O", 0.3867, 0.2921, 0.4559], ["O", 0.9446, 0.1348, 0.5086], ["O", 0.569, 0.1332, 0.9735], ["Al", 0.6995, 0.2147, 0.8283], ["O", 0.7753, 0.8705, 0.8672], ["Ta", 0.2928, 0.4871, 0.7296], ["Ta", 0.1663, 0.8672, 0.8507], ["O", 0.6, 0.6018, 0.6252], ["O", 0.45, 0.4624, 0.758], ["O", 0.7798, 0.3567, 0.6322], ["O", 0.0326, 0.3388, 0.9461], ["O", 0.9492, 0.3737, 0.4807], ["O", 0.451, 0.5453, 0.9231], ["O", 0.874, 0.5514, 0.5227], ["O", 0.8424, 0.263, 0.8027], ["O", 0.7903, 0.019, 0.6414], ["Ta", 0.6198, 0.9325, 0.8707], ["Al", 0.2289, 0.5927, 0.8267], ["Ta", 0.9574, 0.6819, 0.5105], ["O", 0.1459, 0.6647, 0.6468], ["Ta", 0.5023, 0.463, 0.8126], ["O", 0.4066, 0.095, 0.6745], ["O", 0.6469, 0.6139, 0.4693], ["O", 0.2375, 0.2435, 0.8271], ["O", 0.444, 0.764, 0.9553], ["Al", 0.4538, 0.9428, 0.7825], ["O", 0.7932, 0.4163, 0.7218], ["O", 0.5049, 0.1827, 0.7496], ["O", 0.9459, 0.0323, 0.7628], ["O", 0.6913, 0.4744, 0.5548], ["O", 0.1797, 0.4669, 0.6893], ["O", 0.8714, 0.7412, 0.7552], ["O", 0.653, 0.0899, 0.8612], ["Ta", 0.7319, 0.4221, 0.9155], ["Ta", 0.3012, 0.1174, 0.8522], ["O", 0.0943, 0.8872, 0.743], ["O", 0.0544, 0.954, 0.5977], ["O", 0.5473, 0.8904, 0.644], ["O", 0.1536, 0.5463, 0.8722], ["O", 0.9189, 0.7929, 0.9534], ["O", 0.1412, 0.1143, 0.9805], ["O", 0.4009, 0.4014, 0.8575], ["Al", 0.1209, 0.0152, 0.9383], ["O", 0.5129, 0.4523, 0.4919], ["Al", 0.213, 0.7926, 0.7586], ["O", 0.0164, 0.4354, 0.6238], ["O", 0.7, 0.312, 0.4944], ["O", 0.3809, 0.3266, 0.5378], ["Ta", 0.8249, 0.573, 0.7335], ["O", 0.6222, 0.6401, 0.9806], ["O", 0.0763, 0.6061, 0.9586], ["O", 0.4743, 0.8922, 0.5623], ["O", 0.7933, 0.4285, 0.9689], ["O", 0.9174, 0.4783, 0.8894], ["O", 0.8465, 0.7778, 0.4844], ["O", 0.6024, 0.3345, 0.8165], ["O", 0.0495, 0.0777, 0.6864], ["O", 0.969, 0.0344, 0.9291], ["Al", 0.8687, 0.1521, 0.5563], ["O", 0.4079, 0.9265, 0.4707], ["Ta", 0.9098, 0.8833, 0.7323], ["Ta", 0.657, 0.0901, 0.7304], ["O", 0.9391, 0.8716, 0.6744], ["Ta", 0.2943, 0.6999, 0.6668], ["O", 0.3821, 0.7163, 0.6177], ["O", 0.2455, 0.4355, 0.9389], ["O", 0.0587, 0.2168, 0.7602], ["O", 0.42, 0.0577, 0.8192], ["O", 0.6218, 0.194, 0.6792], ["Ta", 0.4894, 0.2434, 0.6402], ["O", 0.522, 0.9633, 0.7318], ["O", 0.3439, 0.8435, 0.7779], ["O", 0.7569, 0.9527, 0.7246], ["Al", 0.6008, 0.5552, 0.5202], ["O", 0.5807, 0.3511, 0.9223], ["Al", 0.0377, 0.2595, 0.5033], ["Ta", 0.0784, 0.4849, 0.9201], ["O", 0.4209, 0.1217, 0.5216], ["O", 0.2983, 0.8203, 0.881], ["Ta", 0.8815, 0.9025, 0.9134], ["O", 0.9423, 0.1659, 0.608], ["O", 0.3285, 0.2169, 0.6109], ["O", 0.4102, 0.5793, 0.6878], ["O", 0.5257, 0.6636, 0.5452], ["O", 0.2646, 0.3179, 0.7475], ["O", 0.1869, 0.0021, 0.8193], ["O", 0.0169, 0.8615, 0.8752], ["Al", 0.3842, 0.959, 0.5257], ["Ta", 0.6648, 0.9895, 0.605], ["O", 0.2079, 0.489, 0.785], ["Al", 0.92, 0.3294, 0.6104], ["O", 0.2061, 0.0334, 0.8939], ["Ta", 0.8937, 0.4068, 0.8326], ["Al", 0.4544, 0.0901, 0.9378], ["O", 0.7292, 0.9606, 0.9374]]}, "structure_after_r2scan": {"lattice_angstrom": [[11.336, 0.0, 0.0], [0.0, 11.336, 0.0], [0.0, 0.0, 31.944]], "sites_fractional": [["Ga", 0.0165, 0.0448, 0.459], ["Ga", 0.2484, 0.233, 0.4301], ["Ga", 0.0032, 0.4856, 0.4419], ["Ga", 0.293, 0.814, 0.4563], ["Ga", 0.5092, 0.0172, 0.4372], ["Ga", 0.7197, 0.2346, 0.4438], ["Ga", 0.5317, 0.522, 0.4386], ["Ga", 0.7458, 0.7262, 0.4437], ["As", 0.1343, 0.3819, 0.3956], ["As", 0.3741, 0.1117, 0.3893], ["As", 0.1265, 0.888, 0.4088], ["As", 0.3773, 0.6441, 0.4079], ["As", 0.6254, 0.3748, 0.3949], ["As", 0.874, 0.1259, 0.4054], ["As", 0.6362, 0.8746, 0.402], ["As", 0.8745, 0.6119, 0.3979], ["Ga", 0.9983, 0.2509, 0.3563], ["Ga", 0.2391, 0.9872, 0.3532], ["Ga", 0.0047, 0.7515, 0.359], ["Ga", 0.26, 0.5133, 0.3559], ["Ga", 0.4982, 0.2509, 0.3525], ["Ga", 0.7559, 0.0012, 0.3562], ["Ga", 0.5025, 0.7543, 0.357], ["Ga", 0.7502, 0.4983, 0.3521], ["As", 0.125, 0.125, 0.3105], ["As", 0.375, 0.375, 0.3105], ["As", 0.125, 0.625, 0.3105], ["As", 0.375, 0.875, 0.3105], ["As", 0.625, 0.125, 0.3105], ["As", 0.875, 0.375, 0.3105], ["As", 0.625, 0.625, 0.3105], ["As", 0.875, 0.875, 0.3105], ["Ga", 0.0, 0.0, 0.2662], ["Ga", 0.25, 0.25, 0.2662], ["Ga", 0.0, 0.5, 0.2662], ["Ga", 0.25, 0.75, 0.2662], ["Ga", 0.5, 0.0, 0.2662], ["Ga", 0.75, 0.25, 0.2662], ["Ga", 0.5, 0.5, 0.2662], ["Ga", 0.75, 0.75, 0.2662], ["As", 0.125, 0.375, 0.2218], ["As", 0.375, 0.125, 0.2218], ["As", 0.125, 0.875, 0.2218], ["As", 0.375, 0.625, 0.2218], ["As", 0.625, 0.375, 0.2218], ["As", 0.875, 0.125, 0.2218], ["As", 0.625, 0.875, 0.2218], ["As", 0.875, 0.625, 0.2218], ["Ga", 0.0, 0.25, 0.1774], ["Ga", 0.25, 0.0, 0.1774], ["Ga", 0.0, 0.75, 0.1774], ["Ga", 0.25, 0.5, 0.1774], ["Ga", 0.5, 0.25, 0.1774], ["Ga", 0.75, 0.0, 0.1774], ["Ga", 0.5, 0.75, 0.1774], ["Ga", 0.75, 0.5, 0.1774], ["As", 0.125, 0.125, 0.1331], ["As", 0.375, 0.375, 0.1331], ["As", 0.125, 0.625, 0.1331], ["As", 0.375, 0.875, 0.1331], ["As", 0.625, 0.125, 0.1331], ["As", 0.875, 0.375, 0.1331], ["As", 0.625, 0.625, 0.1331], ["As", 0.875, 0.875, 0.1331], ["Ga", 0.9918, 0.9997, 0.0838], ["Ga", 0.2439, 0.2567, 0.0918], ["Ga", 0.9926, 0.5073, 0.0863], ["Ga", 0.2489, 0.7456, 0.0882], ["Ga", 0.5023, 0.9976, 0.0907], ["Ga", 0.7573, 0.2469, 0.0864], ["Ga", 0.4968, 0.4995, 0.09], ["Ga", 0.7558, 0.7506, 0.0868], ["As", 0.1229, 0.3694, 0.0432], ["As", 0.3807, 0.1367, 0.0537], ["As", 0.1269, 0.869, 0.0428], ["As", 0.3643, 0.6076, 0.0428], ["As", 0.6329, 0.3852, 0.0481], ["As", 0.8657, 0.1272, 0.031], ["As", 0.6227, 0.8825, 0.0425], ["As", 0.8899, 0.6456, 0.0402], ["Ga", 0.0305, 0.2384, 0.9912], ["Ga", 0.2503, 0.0237, 0.012], ["Ga", 0.0597, 0.7605, 0.9771], ["Ga", 0.2786, 0.4414, 0.997], ["Ga", 0.5105, 0.253, 0.0098], ["Ga", 0.6951, 0.0243, 0.9873], ["Ga", 0.5046, 0.7332, 0.0085], ["Ga", 0.7339, 0.5382, 0.0066], ["O", 0.7734, 0.3144, 0.8692], ["Al", 0.1533, 0.3194, 0.7873], ["O", 0.3209, 0.8508, 0.685], ["Ta", 0.4139, 0.3926, 0.9154], ["O", 0.6748, 0.6197, 0.7111], ["Ta", 0.9598, 0.0118, 0.6416], ["O", 0.5427, 0.3383, 0.5957], ["O", 0.3485, 0.9974, 0.9657], ["O", 0.7442, 0.059, 0.5569], ["O", 0.0577, 0.7397, 0.5541], ["O", 0.584, 0.1465, 0.4627], ["O", 0.1628, 0.7329, 0.8109], ["O", 0.1396, 0.2565, 0.5445], ["Al", 0.0981, 0.0566, 0.7418], ["O", 0.9473, 0.576, 0.6954], ["Al", 0.6538, 0.4429, 0.6097], ["O", 0.2583, 0.0169, 0.5547], ["Ta", 0.539, 0.7503, 0.5935], ["O", 0.6014, 0.5974, 0.8169], ["Al", 0.4484, 0.9413, 0.6813], ["O", 0.0427, 0.3734, 0.8223], ["Ta", 0.1344, 0.8896, 0.5476], ["Al", 0.904, 0.1838, 0.7594], ["Al", 0.5667, 0.5571, 0.6783], ["Ta", 0.4927, 0.2769, 0.4973], ["O", 0.4778, 0.9666, 0.906], ["O", 0.6801, 0.5687, 0.9054], ["Ta", 0.3619, 0.1889, 0.722], ["Al", 0.3508, 0.8679, 0.9311], ["Al", 0.5576, 0.6597, 0.9284], ["Al", 0.0618, 0.5302, 0.6608], ["O", 0.3852, 0.6203, 0.8283], ["O", 0.5493, 0.1056, 0.6085], ["O", 0.1296, 0.1734, 0.4649], ["O", 0.3829, 0.1937, 0.9026], ["O", 0.8813, 0.3076, 0.5554], ["O", 0.5506, 0.868, 0.8193], ["Al", 0.7289, 0.3158, 0.6847], ["O", 0.0496, 0.9323, 0.5026], ["O", 0.1659, 0.8644, 0.9493], ["O", 0.6008, 0.409, 0.6674], ["Al", 0.8123, 0.406, 0.5211], ["Ta", 0.2888, 0.1954, 0.5573], ["O", 0.4029, 0.3401, 0.9787], ["O", 0.8535, 0.5218, 0.7924], ["O", 0.5632, 0.7583, 0.8852], ["O", 0.6931, 0.1109, 0.7847], ["O", 0.2511, 0.0782, 0.7402], ["O", 0.2462, 0.6595, 0.7296], ["O", 0.6941, 0.8175, 0.5883], ["Al", 0.5108, 0.7156, 0.8352], ["O", 0.2698, 0.8254, 0.516], ["O", 0.0647, 0.6181, 0.4709], ["O", 0.803, 0.192, 0.7166], ["O", 0.3902, 0.3172, 0.6824], ["O", 0.3871, 0.2922, 0.4553], ["O", 0.9424, 0.133, 0.5069], ["O", 0.5667, 0.1314, 0.9725], ["Al", 0.6987, 0.2171, 0.8278], ["O", 0.7765, 0.8755, 0.8638], ["Ta", 0.2943, 0.485, 0.7294], ["Ta", 0.1672, 0.8661, 0.8503], ["O", 0.5989, 0.5982, 0.6245], ["O", 0.4529, 0.467, 0.7568], ["O", 0.7809, 0.3531, 0.6317], ["O", 0.0337, 0.336, 0.9448], ["O", 0.9525, 0.373, 0.4808], ["O", 0.4512, 0.5466, 0.9219], ["O", 0.8781, 0.5517, 0.5225], ["O", 0.8421, 0.2623, 0.802], ["O", 0.7857, 0.0119, 0.6382], ["Ta", 0.6213, 0.9354, 0.8721], ["Al", 0.2307, 0.5923, 0.8267], ["Ta", 0.9623, 0.6815, 0.5097], ["O", 0.1456, 0.6608, 0.6469], ["Ta", 0.5034, 0.4668, 0.8119], ["O", 0.4067, 0.0912, 0.674], ["O", 0.6485, 0.6134, 0.4693], ["O", 0.2312, 0.2436, 0.8279], ["O", 0.4443, 0.7637, 0.9556], ["Al", 0.453, 0.9432, 0.7829], ["O", 0.7874, 0.4146, 0.7216], ["O", 0.5028, 0.1795, 0.7494], ["O", 0.9451, 0.0308, 0.7628], ["O", 0.6943, 0.4748, 0.5546], ["O", 0.18, 0.4643, 0.6896], ["O", 0.8682, 0.7401, 0.7537], ["O", 0.6487, 0.093, 0.8606], ["Ta", 0.7341, 0.4226, 0.9152], ["Ta", 0.2977, 0.1179, 0.8523], ["O", 0.0934, 0.8845, 0.7421], ["O", 0.0567, 0.95, 0.598], ["O", 0.5466, 0.8844, 0.6437], ["O", 0.1535, 0.5449, 0.8714], ["O", 0.9138, 0.7909, 0.9517], ["O", 0.1371, 0.1116, 0.98], ["O", 0.4029, 0.4008, 0.8565], ["Al", 0.1167, 0.0125, 0.9377], ["O", 0.5126, 0.4528, 0.4921], ["Al", 0.2128, 0.7913, 0.7581], ["O", 0.0172, 0.4293, 0.6242], ["O", 0.7042, 0.316, 0.4936], ["O", 0.377, 0.3248, 0.537], ["Ta", 0.822, 0.571, 0.7327], ["O", 0.621, 0.6394, 0.9812], ["O", 0.0723, 0.604, 0.9574], ["O", 0.4946, 0.8983, 0.5621], ["O", 0.7929, 0.4263, 0.9688], ["O", 0.9156, 0.4768, 0.8887], ["O", 0.8518, 0.7788, 0.4836], ["O", 0.6044, 0.3387, 0.8148], ["O", 0.0414, 0.0729, 0.6859], ["O", 0.9649, 0.0324, 0.9272], ["Al", 0.8663, 0.149, 0.5546], ["O", 0.4131, 0.9261, 0.4714], ["Ta", 0.9093, 0.8816, 0.7312], ["Ta", 0.6567, 0.0888, 0.7303], ["O", 0.9353, 0.8665, 0.6733], ["Ta", 0.2945, 0.6977, 0.666], ["O", 0.3804, 0.7191, 0.6164], ["O", 0.2458, 0.4358, 0.938], ["O", 0.0579, 0.2164, 0.759], ["O", 0.4152, 0.0601, 0.8183], ["O", 0.6212, 0.1931, 0.6795], ["Ta", 0.4913, 0.2427, 0.6392], ["O", 0.5215, 0.9605, 0.7319], ["O", 0.3416, 0.8452, 0.7781], ["O", 0.757, 0.9527, 0.7238], ["Al", 0.6025, 0.5546, 0.5201], ["O", 0.5811, 0.3526, 0.9218], ["Al", 0.0385, 0.256, 0.5028], ["Ta", 0.0781, 0.4832, 0.9193], ["O", 0.4228, 0.1214, 0.5216], ["O", 0.298, 0.8187, 0.8812], ["Ta", 0.8809, 0.8996, 0.911], ["O", 0.9386, 0.1607, 0.6066], ["O", 0.3307, 0.2179, 0.6111], ["O", 0.4095, 0.5764, 0.6857], ["O", 0.5253, 0.6628, 0.5449], ["O", 0.2677, 0.3167, 0.748], ["O", 0.1849, 0.002, 0.8191], ["O", 0.0166, 0.8577, 0.8739], ["Al", 0.3917, 0.9569, 0.527], ["Ta", 0.6606, 0.9829, 0.6009], ["O", 0.2111, 0.4884, 0.7849], ["Al", 0.9209, 0.3238, 0.6097], ["O", 0.2035, 0.0306, 0.8935], ["Ta", 0.8911, 0.4073, 0.8314], ["Al", 0.4495, 0.0903, 0.9377], ["O", 0.7223, 0.9561, 0.9344]]}, "definitions": "The barrier for holes is the channel's valence edge less the insulator's, and that for electrons is the insulator's conduction edge less the channel's. By our own rule, the glass's valence edge passes over one filled level for every 20 anions, which in oxides usually puts it 0.2 to 0.7 eV under the highest, and with nitrogen can put it further. Its conduction edge passes over up to as many empty levels that are spread over fewer than ten atoms.", "run_times": ["r²SCAN and HSE06 on the channel's crystal in our DFT code (8 atoms): 46 s on 16 vCPUs (Intel Xeon).", "melt, quench and vibrations of the glass with PET-MAD, 6 runs (108 atoms): 1,697 to 1,790 s each on 4 vCPUs (AMD EPYC).", "r²SCAN relaxation of the glass in our DFT code, 6 runs (108 atoms): 125 to 575 s each on 16 vCPUs (AMD EPYC).", "levels of the glass in our DFT code, once with HSE06 and twice with dielectric-dependent PBE0, 6 runs (108 atoms): 189 to 618 s each on 16 vCPUs (AMD EPYC, Intel Xeon).", "melt and quench of the insulator on the channel with PET-MAD, 10 runs (238 atoms): 614 to 1,431 s each on 16 vCPUs (AMD EPYC, Intel Xeon).", "r²SCAN relaxation of the stack in our DFT code, 10 runs (238 atoms): 242 to 661 s each on 16 vCPUs (AMD EPYC, Intel Xeon)."]}